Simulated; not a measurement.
{"formula": "In3NpCl6", "space_group": "P2_1/c", "property": "Bader charges", "method": {"name": "r²SCAN+U (U = 1 eV on Np), with Bader's analysis of the density", "program": "our DFT code", "known_error": "In our tests on over 100 crystals, our DFT code's and VASP's mean charges of an element differed by 0.01 e in the median, and by about 0.3 e at most, in perchlorates, where our DFT code's match a calculation with all the electrons."}, "notes": ["A Bader charge is not an oxidation state: in a salt it's usually smaller, and in an alloy it also counts how the atoms share the space.", "Our own script averages the atoms' charges, and gives any maximum of the density on a bond between two like atoms of a non-metal or metalloid to those atoms.", "The values leave out spin–orbit coupling.", "The remaining notes are on the crystal's structure and ground state.", "The ground state's moments on neptunium are the spins alone, without the orbital moments that spin–orbit coupling brings. The real moments on neptunium, and their order, may be quite different, or they may vanish.", "With spin–orbit coupling a gap in r²SCAN+U is usually too narrow, so it needn't be nearer the real one than the gap without.", "r²SCAN+U can choose the wrong magnetic order, or give one to a crystal that really has none."], "caution": "The crystal's structure or ground state is in some doubt; see the notes after the results.", "structure": {"cell": {"a": 7.335, "b": 8.452, "c": 12.243, "beta": 120.89}, "sites": [["In", "2a", 0, 0, 0], ["In", "4e", 0.201, 0.0736, 0.7339], ["Np", "2d", 0.5, 0, 0.5], ["Cl", "4e", 0.1401, 0.1538, 0.4645], ["Cl", "4e", 0.256, 0.7308, 0.4161], ["Cl", "4e", 0.422, 0.0745, 0.2602]], "relaxed_in": "r²SCAN+U (U = 1 eV on Np)", "starting_structure": "a calculated one from the Open Quantum Materials Database"}, "values": {"mean_charges_e": {"In": 0.81, "Np": 2.1, "Cl": -0.76}, "mean_basin_volumes_Å3": {"In": 32.1, "Np": 21.1, "Cl": 34.1}}, "ground_state": {"method": "r²SCAN+U", "program": "our DFT code", "energy_above_hull_meV_per_atom": 45, "magnetic_order": "ferromagnetic", "kind_of_order_is_decided_in_this_method": false}, "notes_on_the_results": {"notes": ["The remaining notes are on the crystal's structure and ground state.", "The magnetic order is undecided, since the lowest states are too close to rank with confidence. The spins lie 7.3 Å or more apart and hardly couple, so they would be paramagnetic at all but the lowest temperatures.", "The gap depends on the order: in r²SCAN+U and on the same k-points, another state, with opposed spins and no net moment, has a gap that is 0.09 eV wider."]}, "run_times": {"this_property": ["Our DFT code, r²SCAN+U single point with Bader charges (20 atoms, 72 k-points, spin-polarised): 1.8 min on 16 vCPUs (Intel Xeon)."]}}